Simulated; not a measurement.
{"formula": "Ag2PHSe4", "space_group": "P1", "property": "relaxed structure and formation energy", "method": {"name": "r²SCAN", "program": "dft", "known_error": "On compounds other than oxides and halides in our tests, it missed measured formation enthalpies by 0.06 eV per atom and volumes by 1.6% on average. Its competing phases and elements may have used any of our builds. Put on one zero, their energies agreed within 0.13 meV per atom in nine of ten, but about one magnetic run in fifty ended in another state."}, "notes": ["A learned potential took the relaxation's first steps, and DFT finished it. No distortion of lower symmetry was looked for, except any that an order of spins or orbitals brings, so the crystal may be unstable against one.", "The hull is built from a list of measured and predicted phases of these elements, in the same method. Most of those were relaxed by a learned potential and then loosely by DFT, which in a few left the potential's cell as it was.", "In our tests the cohesive energies of 22 transition metals missed by 0.4 eV per atom on average, and a compound carries its elements' errors in proportion.", "A label such as Ag1 counts that element's sites, in the structure's order.", "Our list of phases has no other structure of this formula, so none was compared.", "r²SCAN puts Cu's and Ag's filled d levels too high, so such a compound's gap is typically 0.6 to 1.1 eV too narrow, and can close."], "values": {"formation_energy_eV_per_atom": -0.115, "energy_above_hull_meV_per_atom": 18, "cohesive_energy_eV_per_atom": 2.81, "band_gap_eV": 1.39, "gap_is_direct": false, "least_direct_gap_eV": 1.47, "density_g_per_cm3": 5.12, "volume_Å3_per_atom": 22.84, "magnetic_order": "none", "dimensions_of_bonding": 3, "is_polar": true, "nearest_neighbours_Å": {"H–Se": 1.48, "P–Se": 2.2, "Ag–Se": 2.61}, "neighbours": {"Ag1": "4 Se at 2.61 to 2.71 Å and 1 Ag at 3.13 Å [AgSe₄, with angles of 92 to 131°]", "Ag2": "4 Se (3 at 2.62 to 2.67 and 1 at 3.30 Å) and 1 Ag at 3.13 Å [AgSe₄, with angles of 76 to 124°; 1 more Se at 3.88 Å]", "P": "4 Se (1 at 2.20, 2 at 2.21 and 1 at 2.30 Å)", "H": "1 Se at 1.48 Å, facing 1 Se at 2.62 Å (Se–H···Se 150°)", "Se1, Se3 and Se4": "1 P at 2.20 to 2.21 Å and 2 Ag at 2.61 to 2.71 Å", "Se2": "1 H at 1.48 Å, 1 P at 2.30 Å and 2 Ag at 2.70 and 3.30 Å"}, "shortest_distances_of_other_pairs_Å": {"Ag–P": 3.55}, "lowest_mixture_of_other_formulas": [{"formula": "Ag2PSe3", "space_group": "P2_12_12_1", "share_of_atoms": 0.75, "formation_energy_eV_per_atom": -0.174, "structure_is_from": "the Materials Project"}, {"formula": "H2Se", "space_group": "Pbcm", "share_of_atoms": 0.188, "formation_energy_eV_per_atom": -0.017, "structure_is_by_analogy": true}, {"formula": "Se", "share_of_atoms": 0.062}], "energy_above_that_mixture_meV_per_atom": 18}, "structure": {"cell": {"a": 5.83, "b": 5.93, "c": 6.558, "alpha": 114.52, "beta": 112.57, "gamma": 94.49}, "sites": [["Ag", "1a", 0, 0, 0], ["Ag", "1a", 0.1785, 0.8851, 0.5822], ["P", "1a", 0.7509, 0.2772, 0.5467], ["H", "1a", 0.5306, 0.432, 0.1834], ["Se", "1a", 0.1243, 0.5841, 0.7801], ["Se", "1a", 0.4185, 0.4131, 0.3456], ["Se", "1a", 0.6431, 0.2087, 0.8088], ["Se", "1a", 0.7642, 0.9207, 0.2596]], "relaxed_in": "r²SCAN", "before_relaxation": {"source": "a calculated one from the Alexandria database", "space_group": "P1", "cell": {"a": 5.851, "b": 5.979, "c": 6.653, "alpha": 114.88, "beta": 112.15, "gamma": 94.78}, "sites": [["Ag", "1a", 0, 0, 0], ["Ag", "1a", 0.1806, 0.8821, 0.581], ["P", "1a", 0.7569, 0.2744, 0.5458], ["H", "1a", 0.5405, 0.4303, 0.1869], ["Se", "1a", 0.1323, 0.5865, 0.7809], ["Se", "1a", 0.4242, 0.4091, 0.3469], ["Se", "1a", 0.6472, 0.2073, 0.8079], ["Se", "1a", 0.7701, 0.9142, 0.2581]]}}, "notes_on_the_results": {"notes": ["Through its 4 Se, each Ag shares corners with 4 Ag (Ag–Se–Ag 73 to 109°) and 4 P. Through its 4 Se, P shares corners with 8 Ag.", "The formation energy is relative to fcc Ag, black P (measured enthalpies usually start from red P or else from white P, which lies higher), H₂ molecules and trigonal Se.", "No moments survive from a start with parallel spins.", "The band gap is indirect, from the zone-boundary point k = (0.5, −0.5, 0) to Γ. The least direct gap lies at the zone-boundary point k = (0.5, −0.5, 0). Here k is in the reciprocal axes of the conventional cell."]}, "run_times": {"relaxation_and_ground_state": ["The learned potential PET-MAD, first guess at the structure, which DFT may not use (8 atoms): 8 s on 4 vCPUs (AMD EPYC).", "r²SCAN single point (8 atoms, 4×4×4 k-mesh, spin-polarised): 34 s on 4 vCPUs (Intel Xeon).", "r²SCAN single point (8 atoms, 252 k-points): 14 s on 16 vCPUs (Intel Xeon).", "r²SCAN relaxation (8 atoms, 4×4×4 k-mesh, 8 steps): 28 s on 16 vCPUs (Intel Xeon).", "r²SCAN single point with band energies (8 atoms, 4×4×4 k-mesh, bands at 197 k-points): 14 s on 16 vCPUs (Intel Xeon).", "r²SCAN single point with band energies, 2 runs (8 atoms, 4×4×4 k-mesh): 21 s (bands at 15 k-points) and 25 s (bands at 29 k-points) on 4 vCPUs (Intel Xeon).", "Together these used 21 vCPU-minutes."]}}